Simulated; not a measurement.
{"formula": "ScNi2Ge2", "space_group": "P4/nmm", "property": "electric field gradients and quadrupole couplings", "method": {"name": "r²SCAN", "program": "our DFT code", "known_error": "In our tests on 74 crystals, 83 quadrupole couplings of various elements lay typically 10% from the measured ones, and within 25% four times in five, though small ones can be far off."}, "notes": ["The gradients are for atoms at rest. Vzz is the tensor's principal value of largest size. A coupling is the size of eQVzz/h, for the isotope's tabulated quadrupole moment Q (Stone, IAEA, INDC(NDS)-0833, 2021). A site's number counts its element's sites in the structure's order."], "caution": "Some of these results are doubtful; see the notes after them.", "structure": {"origin_choice": 2, "cell": {"a": 3.896, "c": 9.721}, "sites": [["Sc", "2c", 0.25, 0.25, 0.2453], ["Ni", "2a", 0.75, 0.25, 0], ["Ni", "2c", 0.25, 0.25, 0.6325], ["Ge", "2b", 0.75, 0.25, 0.5], ["Ge", "2c", 0.25, 0.25, 0.8656]], "relaxed_in": "r²SCAN", "starting_structure": "a calculated one from the Alexandria database"}, "values": {"sites": {"Sc": {"Vzz_1e21_V_per_m2": 1.49, "asymmetry": 0.0, "Vzz_axis": "along c", "isotope": "45Sc", "quadrupole_coupling_size_MHz": 7.93, "highest_NQR_line_MHz": 1.7}, "Ni1": {"Vzz_1e21_V_per_m2": 0.26, "asymmetry": 0.0, "isotope": "61Ni", "quadrupole_coupling_size_MHz": 1.03, "highest_NQR_line_MHz": 0.516}, "Ni2": {"Vzz_1e21_V_per_m2": -1.37, "asymmetry": 0.0, "isotope": "61Ni", "quadrupole_coupling_size_MHz": 5.35, "highest_NQR_line_MHz": 2.67}, "Ge1": {"Vzz_1e21_V_per_m2": -7.05, "asymmetry": 0.0, "isotope": "73Ge", "quadrupole_coupling_size_MHz": 33.4, "highest_NQR_line_MHz": 5.57}, "Ge2": {"Vzz_1e21_V_per_m2": -1.68, "asymmetry": 0.0, "isotope": "73Ge", "quadrupole_coupling_size_MHz": 7.98, "highest_NQR_line_MHz": 1.33}}}, "ground_state": {"method": "r²SCAN", "program": "our DFT code", "energy_above_hull_meV_per_atom": 39, "magnetic_order": "none", "kind_of_order_is_decided_in_this_method": false}, "notes_on_the_results": {"notes": ["The gradient at Ni1 and Ni2 is less sure than the known error says. In our repeats of gradients over 0.3 × 10²¹ V/m² that passed our other checks, our DFT code's and VASP's sizes differed by over a quarter at 17 of 48 sites of Ni and 12 of 44 of Ir, against 4% of all others.", "At Ni1, Ni2, Ge1 and Ge2, a coarser mesh of k-points may change the gradient by up to a quarter, or by 0.04 × 10²¹ V/m² where it is small.", "The remaining notes are on the crystal's structure and ground state.", "The magnetic order is undecided, since the lowest states are too close to rank with confidence."]}, "run_times": {"this_property": ["Our DFT code, r²SCAN single point with electric field gradients (10 atoms, 2,700 k-points): 37 s on 16 vCPUs (Intel Xeon).", "Our DFT code, r²SCAN single point with electric field gradients (10 atoms, 1,280 k-points): 30 s on 4 vCPUs (AMD EPYC).", "Together these used 12 vCPU-minutes."]}}